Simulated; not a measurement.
{"formula": "Y3Al5O12", "space_group": "Ia-3d", "property": "a dopant's or impurity's charge states, levels and formation energy", "of": {"defect": "Bi on Al's site", "site": ["Al", "16a", 0, 0, 0]}, "series": ["Guests on Al's site in Y3Al5O12 (Ia-3d)", "Bi on Al's site in different crystals"], "results": {"r²SCAN": {"method": {"name": "r²SCAN supercell at one k-point, searched from several starting structures in PBEsol, corrected for its size, and set against HSE06's band edges, with the energies of the states that are stable or nearly so from a larger supercell of 160 atoms", "program": "VASP 6.6.1 for the supercells and the alignment of the band edges, and our DFT code for the host's permittivities, gap in HSE06 and competing phases, with our own scripts for the search, the relaxations and the size correction", "known_error": "As it's run here, against 16 measured levels of s and p elements on a site (12 in Si or Ge), this method was 0.09 eV off on average, or 7% of the gap (34% at worst), where guessing mid-gap is 31% off. That passed our mark. It gave no value for 2 more. The tests of the method as it's run here weren't blind: the calculation, and our rules for which values count, were refined after results on those cases had been seen, though nothing was fitted to them. Formation energies were checked only for 8 interstitial 3d metals in Si, and were 0.43 eV (16%) from measured ones on average, and mostly too low.", "formation_energies": "They are VASP's, all shifted by under 0.01 eV, which is our DFT code's difference from it on single points at a charge of 0, each with its own elements. That is because VASP's PAW files here are lighter. At a charge of +2 the shifted energy still lies about 0.21 eV above our DFT code's."}, "values": {"host_band_gap_in_HSE06_eV": 6.25, "stable_charges": [2, 1, 0], "further_charges_may_be_stable": true, "transition_levels": [{"charges": "+2/+1", "above_valence_band_eV": 2.38, "below_conduction_band_eV": 3.88}, {"charges": "+1/0", "above_valence_band_eV": 2.47, "below_conduction_band_eV": 3.78}], "formation_energy_with_fermi_level_at_valence_band_top_eV": {"+2": -2.51, "+1": -0.13, "0": 2.34}, "formation_energy_with_fermi_level_in_mid_gap_eV": 2.34, "growth_for_these_energies": {"favours_the_defect": "most", "chemical_potentials_from_elements_at_0_K_eV": {"Bi": 0.0, "Al": -5.19}, "in_equilibrium_with": ["solid Y₃Bi₅O₁₂ (structure by analogy)"]}, "unpaired_electrons": {"+2": 0, "+1": 1, "0": 0}, "capture_of_a_carrier": {"charge_before": 1, "captures": "electron", "zero_phonon_line_eV": 3.78, "relaxation_energy_eV": 1.05, "mean_phonon_energy_meV": 83, "huang_rhys_factor": 12.7, "classical_barrier_to_nonradiative_capture_eV": 1.79, "emission_peak_if_radiative_eV": 2.74, "emission_width_at_300_K_eV": 0.72}}, "bader_charges": {"method": "Bader's partition of r²SCAN's density in our DFT code, on VASP's structures and spins, in units of e. They are usually much smaller than formal charges.", "by_the_cell's_charge": {"+2": {"guest": 2.68, "atom_that_it_replaces": 2.61, "nearest_neighbours": [{"element": "O", "count": 6, "mean_charge": -1.42, "in_the_perfect_crystal": -1.64}]}, "+1": {"guest": 2.27, "atom_that_it_replaces": 2.61, "nearest_neighbours": [{"element": "O", "count": 6, "mean_charge": -1.47, "in_the_perfect_crystal": -1.64}]}, "0": {"guest": 1.97, "atom_that_it_replaces": 2.61, "nearest_neighbours": [{"element": "O", "count": 6, "mean_charge": -1.53, "in_the_perfect_crystal": -1.64}]}}}, "second_code": {"method": "Our DFT code repeated the stable states in r²SCAN as single points on VASP's structures and spins, with its own PAW files and its own energies of the elements. It then searched each for a lower electronic state, with the spin free and the atoms held. The structures, the band edges, any change in a larger supercell and any hydrogen-like estimate are taken from the first calculation, so those aren't checked.", "levels_above_valence_band": {"(+2/+1)": {"VASP_eV": 2.38, "dft_eV": 2.53, "difference_as_percent_of_the_gap": 2.5}, "(+1/0)": {"VASP_eV": 2.47, "dft_eV": 2.53, "difference_as_percent_of_the_gap": 1.0}}, "formation_energy_from_the_elements_in_mid_gap": {"VASP_eV": 7.53, "dft_eV": 7.53, "difference_as_percent": 0.0}, "search_by_charge": {"+2": "It found no state more than 0.05 eV lower.", "+1": "It found no state more than 0.05 eV lower.", "0": "It found no state more than 0.05 eV lower."}}, "g0w0": {"method": "Our DFT code ran G₀W₀ from r²SCAN, without spin–orbit coupling, on the host's own cell, with a k-mesh of 2×2×2, and on the defect's closed shells, with the supercell's 80 sites and one k-point. A closed shell's quasiparticle gives the level with the atoms held, and our own code corrects that for the cell's size, taking its charge as a point. VASP's energy of the relaxation that follows is added where an electron leaves, and subtracted where one arrives. A level that takes several electrons at once is the mean of its steps. These levels weren't converged in the cell's size or checked against measurements, and a d or f level can depend strongly on the functional from which G₀W₀ starts.", "host's_gap_eV": 7.38, "levels": {"(+2/+1)": {"r²SCAN's_level_as_percent_of_HSE06's_gap": 38, "G₀W₀'s_level_above_its_valence_band_eV": 2.77, "as_percent_of_its_gap": 37, "steps": [{"from_charge": 2, "to_charge": 1, "G₀W₀'s_level_with_the_atoms_held_eV": 3.99, "r²SCAN's_relaxation_energy_eV": 1.22, "change_in_a_larger_supercell_eV": -0.01}]}, "(+1/0)": {"r²SCAN's_level_as_percent_of_HSE06's_gap": 39, "G₀W₀'s_level_above_its_valence_band_eV": 2.75, "as_percent_of_its_gap": 37, "steps": [{"from_charge": 0, "to_charge": 1, "G₀W₀'s_level_with_the_atoms_held_eV": 1.91, "r²SCAN's_relaxation_energy_eV": 0.93, "change_in_a_larger_supercell_eV": -0.09}]}}}}, "HSE06": {"method": {"name": "HSE06 supercell at one k-point, with the atoms relaxed from where r²SCAN left them after a search in PBEsol, and corrected for its size, with r²SCAN's changes of energy in a larger supercell of 160 atoms", "program": "Our DFT code, after the semilocal runs in VASP 6.6.1, with our own scripts for the search, the relaxations and the size correction", "known_error": "As it's run here, against 18 measured levels of s and p elements on a site (13 in Si or Ge), this method was 0.08 eV off on average, or 9% of the gap (36% at worst), and mostly too high, where guessing mid-gap is 32% off. That passed our mark. The tests of the method as it's run here weren't blind: the calculation, and our rules for which values count, were refined after results on those cases had been seen, though nothing was fitted to them."}, "values": {"host_band_gap_eV": 6.28, "stable_charges": [2, 0], "further_charges_may_be_stable": true, "transition_levels": [{"charges": "+2/0", "above_valence_band_eV": 2.5, "below_conduction_band_eV": 3.78}]}}, "DD-RSH-CAM": {"method": {"name": "DD-RSH-CAM supercell at one k-point, with the atoms relaxed from where r²SCAN left them after a search in PBEsol, and corrected for its size, with r²SCAN's changes of energy in a larger supercell of 160 atoms", "program": "Our DFT code, after the semilocal runs in VASP 6.6.1, with our own scripts for the search, the relaxations and the size correction", "known_error": "As it's run here, against 16 measured levels of s and p elements on a site (13 in Si or Ge), this method was 0.10 eV off on average, or 10% of the gap (42% at worst), and mostly too high, where guessing mid-gap is 31% off. That passed our mark. It gave no value for 2 more. The tests of the method as it's run here weren't blind: the calculation, and our rules for which values count, were refined after results on those cases had been seen, though nothing was fitted to them."}, "values": {"host_band_gap_eV": 8.08, "stable_charges": [2, 0], "further_charges_may_be_stable": true, "transition_levels": [{"charges": "+2/0", "above_valence_band_eV": 3.82, "below_conduction_band_eV": 4.26}]}}}, "agreement": "The functionals r²SCAN, HSE06 and DD-RSH-CAM agree that this defect can turn positive (a donor level), but not on its charges: in r²SCAN it is stable at a charge of +2, +1 and 0; in HSE06 and DD-RSH-CAM at +2 and 0. A level counts here however deep it is, and needn't dope the crystal. Further charges may be stable in each. The one level that can be compared is (+2/0): HSE06 and DD-RSH-CAM put it 40% and 47% of the way up their gaps, and differ by 7% of the gap. These results aren't independent: the hybrids start from r²SCAN's structures and spins, or from each other's, and try no other charge, and r²SCAN takes HSE06's band edges.", "formation_energy_from_the_elements_in_mid_gap": {"about": "The guest comes from its element at 0 K, and any atom that it replaces returns to its own, so no compound limits their chemical potentials. The Fermi level is in the middle of HSE06's gap, and each method has its own lowest charge there. The elements have r²SCAN's structures and magnetic orders in each method, but for weak moments and moves worth under 0.05 eV, and any change that r²SCAN found in a larger supercell is added in each. Unless it's noted otherwise, the r²SCAN and rev-vdW-DF2 values are VASP's, shifted by our DFT code's difference from it on single points in r²SCAN. The HSE06 value comes from the same code and supercells as its levels, with no dispersion forces. The rev-vdW-DF2 value comes from single points in VASP on r²SCAN's structures and spins, at each charge within 0.5 eV of the lowest in r²SCAN. HSE06's and rev-vdW-DF2's formation energies haven't been checked against measurements.", "r²SCAN": {"program": "VASP, shifted towards our DFT code", "charge": 0, "energy_eV": 7.53}, "HSE06": {"program": "our DFT code", "charge": 0, "energy_eV": 7.52, "by_charge_with_fermi_level_at_valence_band_top_eV": {"+2": 2.52, "0": 7.52}}, "rev-vdW-DF2": {"program": "VASP, shifted towards our DFT code", "charge": 0, "energy_eV": 7.18}, "agreement": {"on_the_sign": "they agree", "spread_eV": 0.35, "spread_as_percent_of_the_mean_size": 5}}, "explaining_quantities": {"about": "These are for the first supercell, and the charges that came out stable, except those whose energy is only an estimate. Each functional relaxes from the last one's structure, and stops once it's predicted to gain under 8 meV more (16 in r²SCAN, after its first step), so distances may be a few hundredths of an Å off its own minimum, or still the last one's. One k-point can split bonds that should be equal, by as much as 6% for a soft centre in a narrow gap, and so a splitting of that size doesn't show a real distortion. A guest's move off its site may be false too. Orbitals are Kohn–Sham ones at the supercell's one k-point, which misses the band edges, and count from that functional's own valence-band top with no correction for the cell's charge, so they aren't transition levels. The nearest atoms needn't all be bonded.", "host_band_edges_on_r²SCAN's_structure_with_the_mean_potentials_aligned": {"r²SCAN": {"valence_band_top_eV": 0.0, "conduction_band_bottom_eV": 5.12}, "HSE06": {"valence_band_top_eV": -0.83, "conduction_band_bottom_eV": 5.42}}, "host_static_permittivity_in_r²SCAN_principal_values": [11.2, 11.2, 11.2], "r²SCAN": {"moments_and_shares": "within VASP's atomic spheres", "nearest_atoms_of_the_replaced_atom_Å": {"O": [1.92, 1.92, 1.92, 1.92, 1.92, 1.92]}, "by_charge": {"+2": {"no_atom_moved_in_this_functional": true, "nearest_atoms_Å": {"O": [2.08, 2.08, 2.08, 2.08, 2.08, 2.08]}, "guest_off_its_site_Å": 0.0, "largest_move_of_a_host_atom_Å": 0.17, "the_cell's_moment_μB": 0, "highest_filled_orbital": {"eV": -0.19, "percent_on_the_guest": 0}, "lowest_empty_orbital": {"eV": 2.43, "percent_on_the_guest": 32}}, "+1": {"no_atom_moved_in_this_functional": true, "nearest_atoms_Å": {"O": [2.18, 2.18, 2.18, 2.18, 2.18, 2.18]}, "guest_off_its_site_Å": 0.0, "largest_move_of_a_host_atom_Å": 0.27, "the_cell's_moment_μB": 1, "moment_on_the_guest_μB": 0.17, "highest_filled_orbital": {"eV": 1.61, "percent_on_the_guest": 28}, "lowest_empty_orbital": {"eV": 2.19, "percent_on_the_guest": 29}}, "0": {"no_atom_moved_in_this_functional": true, "nearest_atoms_Å": {"O": [2.26, 2.26, 2.26, 2.26, 2.27, 2.27]}, "guest_off_its_site_Å": 0.0, "largest_move_of_a_host_atom_Å": 0.36, "the_cell's_moment_μB": 0, "highest_filled_orbital": {"eV": 1.62, "percent_on_the_guest": 25}, "lowest_empty_orbital": {"eV": 5.35, "percent_on_the_guest": 0}}}}, "HSE06": {"moments_and_shares": "Hirshfeld's and Voronoi's, in our DFT code", "nearest_atoms_of_the_replaced_atom_Å": {"O": [1.93, 1.93, 1.92, 1.93, 1.93, 1.93]}, "by_charge": {"+2": {"nearest_atoms_Å": {"O": [2.05, 2.05, 2.05, 2.05, 2.05, 2.05]}, "guest_off_its_site_Å": 0.0, "largest_move_of_a_host_atom_Å": 0.15, "the_cell's_moment_μB": 0, "highest_filled_orbital": {"eV": -0.21, "percent_on_the_guest": 0}, "lowest_empty_orbital": {"eV": 4.05, "percent_on_the_guest": 27}}, "0": {"nearest_atoms_Å": {"O": [2.25, 2.25, 2.25, 2.25, 2.25, 2.25]}, "guest_off_its_site_Å": 0.0, "largest_move_of_a_host_atom_Å": 0.35, "the_cell's_moment_μB": 0, "highest_filled_orbital": {"eV": 2.05, "percent_on_the_guest": 22}, "lowest_empty_orbital": {"eV": 6.54, "percent_on_the_guest": 0}}}}, "DD-RSH-CAM": {"moments_and_shares": "Hirshfeld's and Voronoi's, in our DFT code", "nearest_atoms_of_the_replaced_atom_Å": {"O": [1.92, 1.92, 1.92, 1.92, 1.92, 1.92]}, "by_charge": {"+2": {"nearest_atoms_Å": {"O": [2.03, 2.03, 2.03, 2.03, 2.03, 2.03]}, "guest_off_its_site_Å": 0.0, "largest_move_of_a_host_atom_Å": 0.16, "the_cell's_moment_μB": 0, "highest_filled_orbital": {"eV": -0.2, "percent_on_the_guest": 0}, "lowest_empty_orbital": {"eV": 6.3, "percent_on_the_guest": 29}}, "0": {"nearest_atoms_Å": {"O": [2.25, 2.26, 2.26, 2.25, 2.26, 2.26]}, "guest_off_its_site_Å": 0.0, "largest_move_of_a_host_atom_Å": 0.35, "the_cell's_moment_μB": 0, "highest_filled_orbital": {"eV": 2.41, "percent_on_the_guest": 24}, "lowest_empty_orbital": {"eV": 8.34, "percent_on_the_guest": 0}}}}}, "structure": {"host": {"relaxed_in": "r²SCAN", "relaxed_by": "our DFT code", "cell": {"a": 12.01}, "sites": [["Y", "24c", 0.125, 0, 0.25], ["Al", "16a", 0, 0, 0], ["Al", "24d", 0.375, 0, 0.25], ["O", "96h", 0.0307, 0.0504, 0.649]], "starting_structure": "a measured one from the Crystallography Open Database"}, "defect_in_r²SCAN": {"supercell_vectors_Å": [[6.005, 6.005, -6.005], [6.005, 6.005, 6.005], [6.005, -6.005, -6.005]], "the_16_nearest_atoms_from_the_guest_by_charge_Å": {"+2": [["O", -1.93, 0.36, -0.68], ["O", -0.68, -1.93, 0.36], ["O", 0.36, -0.68, -1.93], ["O", -0.36, 0.68, 1.93], ["O", 1.93, -0.36, 0.68], ["O", 0.68, 1.93, -0.36], ["Al", -1.54, -0.02, 3.1], ["Al", 0.02, -3.1, 1.53], ["Al", 3.1, -1.54, -0.02], ["Al", -3.1, 1.54, 0.02], ["Al", -0.02, 3.1, -1.54], ["Al", 1.54, 0.02, -3.1], ["Y", -3.14, -1.55, -0.03], ["Y", -0.03, -3.14, -1.55], ["Y", 1.55, 0.03, 3.14], ["Y", 0.04, 3.14, 1.55]], "+1": [["O", -2.01, 0.37, -0.76], ["O", -0.37, 0.76, 2.01], ["O", -0.75, -2.01, 0.37], ["O", 0.76, 2.01, -0.37], ["O", 0.37, -0.76, -2.01], ["O", 2.01, -0.37, 0.76], ["Al", -3.11, 1.53, 0.0], ["Al", -1.53, 0.0, 3.11], ["Al", 0.01, 3.11, -1.53], ["Al", 1.54, 0.0, -3.11], ["Al", 0.0, -3.12, 1.53], ["Y", -3.11, -1.54, -0.05], ["Al", 3.12, -1.53, 0.0], ["Y", -1.54, -0.05, -3.12], ["Y", 0.05, 3.12, 1.54], ["Y", 1.54, 0.05, 3.12]], "0": [["O", -0.37, 0.82, 2.08], ["O", -0.82, -2.08, 0.37], ["O", -2.08, 0.37, -0.81], ["O", 2.08, -0.37, 0.82], ["O", 0.37, -0.82, -2.08], ["O", 0.82, 2.08, -0.37], ["Y", 1.53, 0.06, 3.1], ["Y", -0.06, -3.1, -1.53], ["Y", -1.53, -0.06, -3.1], ["Y", 3.1, 1.53, 0.06], ["Y", 0.06, 3.1, 1.53], ["Y", -3.1, -1.53, -0.06], ["Al", 1.52, -0.02, -3.12], ["Al", 0.02, 3.13, -1.52], ["Al", -1.52, 0.02, 3.13], ["Al", 3.13, -1.52, 0.02]]}}}, "notes": {"on all the methods": ["Charges from +2 to 0 were calculated, in a supercell of 80 atoms whose images lie 10.4 Å apart. There, at one mean-value k-point, away from Γ, VASP relaxed 39 defect structures with PBEsol, and then, with r²SCAN, the best at each charge that the defect held. A relaxation stops, often at its first step in the second functional, once it is predicted to gain under 4 meV more in the first or 8 meV in the second (16 after its first step), and that gain is counted. One that runs out of steps may have up to 50 meV left. The size correction (after Kumagai and Oba) uses a static permittivity of 11.2. Of the structures in PBEsol, 12 began from random distortions on the reported site, at charges of +2, +1 and 0. Where PBEsol left other forms near the best there, the lowest few were relaxed in r²SCAN too. That stage found no clearly lower state that is counted. Each of two sites of Al had its own search through the charges. The numbers here are for the site Al1, on which the defect costs least in r²SCAN, to within 0.05 eV, at a charge of 0.", "Spin–orbit coupling is left out, and could move a level in the 6p shell of Bi by half an eV or more, though hardly one in its 6s shell. No run was made at a negative charge, since the search stops where PBEsol shows no level of the defect's own for more electrons, so such a state isn't ruled out.", "The levels on the other site are only for information, and are from r²SCAN's energies in the first supercell, counted from HSE06's valence-band top. On Al2 it costs 0.70 eV more in mid-gap, and has (+2/+1) at 1.76 eV; (+1/0) at 2.50 eV; (0/−1) at 5.80 eV; (−1/−2) at 5.89 eV.", "Only the nearest neighbours are listed, so longer bonds may be left out.", "An element's sites are numbered in the order in which the structure lists them.", "Every value leaves out spin–orbit coupling, which in r²SCAN hardly changes the host's gap.", "The host was relaxed with its symmetry kept. On a coarser k-mesh that both codes took, VASP's gap with the supercell's PAW files differs from our DFT code's in HSE06 by +0.012 eV (+0.2%).", "DD-RSH-CAM's share of exact exchange comes from the electronic permittivity in r²SCAN, and wasn't made self-consistent. Fitted to the screening in the random-phase approximation on r²SCAN's bands, its inverse range is 1.45 Å⁻¹.", "The search can still miss a lower structure. In 91 settled defects of a random sample, twelve further random starting structures at each charge that they held lowered the least energy at some Fermi level by over 0.1 eV in 11, in r²SCAN's first supercell. The median of those falls was 0.4 eV (17% of the gap), and the largest 1.9 eV. Counting unstable charges too, 27 of 424 states fell by over 0.1 eV. This record's values include no such further random structures.", "To scale any error here, 0.1 eV is 1.6% of this crystal's gap in HSE06. The tests and other runs of ours that the methods' notes cite mostly used earlier builds of the programs."], "on r²SCAN": ["Aligned by the mean electrostatic potential, HSE06's valence-band top lies 0.83 eV below r²SCAN's, and its conduction-band bottom 0.31 eV above r²SCAN's, whose gap is 5.12 eV with the supercell's settings. Unless it is said below, a deep level stays put while those edges move, so its depth changes by that edge's shift.", "With r²SCAN, VASP also relaxed the states that are stable or nearly so in a larger supercell, of 160 atoms whose images lie 12.0 Å apart, and corrected them likewise. That changed their energies by −0.02 eV at +2, −0.03 eV at +1 and −0.11 eV at 0. The results include those changes, while the structures and the relaxation that follows a capture are the first cell's. Any other charge takes the change of the nearest one that was repeated. Counting from the valence-band top, the first cell alone gave (+2/+1) at 2.38 eV; (+1/0) at 2.56 eV. A still larger cell might move the formation energy by up to as much again, either way.", "At a charge of +2, it has 6 O at 2.08 Å, where Al had 6 O at 1.92 Å. At a charge of +1, with one unpaired electron and 91% of the atoms' spin on one Bi and six O, it has 6 O at 2.18 Å, where Al had 6 O at 1.92 Å. At a charge of 0, it has 6 O at 2.26 Å, where Al had 6 O at 1.92 Å.", "At a charge of +1 the defect can capture an electron from the conduction-band bottom, which frees 3.78 eV. The atoms then move, by 1.2 amu^½ Å in mass-weighted distance, and give 1.05 eV to phonons, so the emission peaks at 2.74 eV. Of that relaxation, 0.41 eV is the correction for the cell's size, mostly for the ions' polarisation beyond it. The motion and its forces are only those within the cell. By the forces that set off that motion, the phonons' mean energy is 83 meV, and so the Huang–Rhys factor is 13. That makes the band 0.69 eV wide at half its height in the cold, and 0.72 eV at 300 K. The two states' parabolas cross 1.8 eV up, which is the classical barrier to capture without light. Any error in HSE06's gap passes into these energies. Stiff modes rule the phonons' mean energy, so the Huang–Rhys factor is a lower bound. The electron is taken from its band's edge, though by this method it first traps itself in this crystal, by perhaps 0.25 eV, which would lower the zero-phonon line by as much. In our tests of an earlier version of this method in GaN, emission peaks were 0.15 to 0.9 eV too low, or 4 to 26% of its gap.", "O₂ is taken as no richer than at 1000 K and 1 bar, and all else is at 0 K. With the Fermi level less than 1.25 eV above the valence-band top its energy is below zero, so it would form until it had pushed the Fermi level back.", "The charge +1 is stable by only 0.05 eV, which is within this method's error, so it may not be stable at all. HSE06 often makes so wide a gap too narrow, by a few tenths of an eV or, in the widest, by over 2 eV, so levels may lie further from one edge or both than is given, and one just inside the true gap may be missed. The edges' error also passes into the formation energies of charged states, and of those with a shallow or localised carrier.", "The chemical potentials rest on energies at 0 K in r²SCAN, by our DFT code, of the elements, the host and any competing phases, each relaxed within its symmetry and searched for lower magnetic states in small cells. Those phases were picked from lists of known and predicted crystals by earlier calculations and learned potentials' estimates, so one may have been missed. Unmeasured cells that seem to be only the host with a little of the guest weren't counted.", "The formation energy depends only on the difference between the two chemical potentials, and other pairs may give the same.", "The potentials depend on a compound of which our lists have no measured structure. If it isn't really so stable, the defect would usually cost less."], "on HSE06": ["Our DFT code then relaxed the perfect cell and three of the defect's structures in HSE06, on the same lattice. The perfect cell's atoms moved by up to 0.01 Å, which gained 0.02 eV, and the defect's structures were given the same moves beforehand. The valence-band top and the gap of 6.28 eV are HSE06's by our DFT code for the crystal's own cell, whose atoms were relaxed likewise, but on a k-mesh and with its symmetry kept. That widened the gap by 0.03 eV.", "At each structure's end our DFT code searched for a lower electronic state, with the net spin free. The atoms were held in that search, so it can miss a state that is lower only once they have moved. For the states that count it found none more than 0.03 eV lower.", "With r²SCAN, VASP also relaxed the states that are stable or nearly so in a larger supercell, of 160 atoms whose images lie 12.0 Å apart, and corrected them likewise. That changed their energies by −0.02 eV at +2, −0.03 eV at +1 and −0.11 eV at 0. HSE06 wasn't run in that cell, and its energies at those charges are given the same changes. Any other charge takes the change of the nearest one that was repeated.", "As the Fermi level rises through the gap, the defect's charge goes from +2 to 0. (+2/0) lies 2.50 eV above the valence-band top and 3.78 eV below the conduction-band bottom. It takes more than one electron at once, but there the charge +1 lies 0.09 eV higher, so near that a negative U isn't shown. No negative state was found to be stable in the gap.", "Counting from the valence-band top, the study from r²SCAN's energies, in HSE06's gap of 6.25 eV on r²SCAN's structure, has (+2/+1) at 2.38 eV; (+1/0) at 2.47 eV.", "At a charge of +2, it has 6 O at 2.05 Å, where Al had 6 O at 1.93 Å. At a charge of 0, it has 6 O at 2.25 Å, where Al had 6 O at 1.93 Å.", "The defect's own relaxation in HSE06 gained 0.09 eV at +2, 0.03 eV at +1 and 0.01 eV at 0.", "The following capture's numbers are only for information, and aren't settled, since one of its two states isn't counted as stable. At a charge of +2 the defect can capture an electron from the conduction-band bottom, which frees 3.69 eV. The atoms then move, by 1.5 amu^½ Å in mass-weighted distance, and give 1.42 eV to phonons, so the emission peaks at 2.28 eV. Of that relaxation, 0.41 eV is the correction for the cell's size, mostly for the ions' polarisation beyond it. The motion and its forces are only those within the cell. By the forces that set off that motion, the phonons' mean energy is 87 meV, and so the Huang–Rhys factor is 16. That makes the band 0.83 eV wide at half its height in the cold, and 0.86 eV at 300 K. The two states' parabolas cross 0.91 eV up, which is the classical barrier to capture without light. Any error in HSE06's gap passes into these energies. This capture is at the level (+2/+1), 2.59 eV above the valence-band top and 3.69 eV below the conduction-band bottom. That isn't among the levels above, since the state at a charge of +1 misses being stable by 0.09 eV where it comes nearest. In that state, with one unpaired electron and 88% of the atoms' spin on one Bi and six O, it has 6 O at 2.16 Å, where Al had 6 O at 1.93 Å.", "HSE06 often makes so wide a gap too narrow, by a few tenths of an eV or, in the widest, by over 2 eV, so levels may lie further from one edge or both than is given, and one just inside the true gap may be missed."], "on DD-RSH-CAM": ["Our DFT code then relaxed the perfect cell and three of the defect's structures in DD-RSH-CAM, on the same lattice. The perfect cell's atoms moved by up to 0.02 Å, which gained 0.08 eV, and the defect's structures were given the same moves beforehand. The valence-band top and the gap of 8.08 eV are DD-RSH-CAM's by our DFT code for the crystal's own cell, whose atoms were relaxed likewise, but on a k-mesh and with its symmetry kept. That widened the gap by 0.01 eV. DD-RSH-CAM's share of exact exchange falls from 100% at short range to 29% at long range, which is the inverse of the crystal's electronic permittivity, and is half way between at 0.3 Å.", "At each structure's end our DFT code searched for a lower electronic state, with the net spin free. The atoms were held in that search, so it can miss a state that is lower only once they have moved. For the states that count it found none more than 0.03 eV lower.", "With r²SCAN, VASP also relaxed the states that are stable or nearly so in a larger supercell, of 160 atoms whose images lie 12.0 Å apart, and corrected them likewise. That changed their energies by −0.02 eV at +2, −0.03 eV at +1 and −0.11 eV at 0. DD-RSH-CAM wasn't run in that cell, and its energies at those charges are given the same changes. Any other charge takes the change of the nearest one that was repeated.", "As the Fermi level rises through the gap, the defect's charge goes from +2 to 0. (+2/0) lies 3.82 eV above the valence-band top and 4.26 eV below the conduction-band bottom. It takes more than one electron at once (negative U), and there the charge +1 lies 0.16 eV higher. No negative state was found to be stable in the gap.", "Counting from the valence-band top, the study from r²SCAN's energies, in HSE06's gap of 6.3 eV, has (+2/+1) at 2.38 eV; (+1/0) at 2.47 eV. That puts (+2/+1) 3.88 eV and (+1/0) 3.78 eV below HSE06's conduction-band bottom.", "At a charge of +2, it has 6 O at 2.03 Å, where Al had 6 O at 1.92 Å. At a charge of 0, it has 6 O at 2.26 Å, where Al had 6 O at 1.92 Å.", "The defect's own relaxation in DD-RSH-CAM gained 0.19 eV at +2, 0.06 eV at +1 and 0.02 eV at 0.", "The following capture's numbers are only for information, and aren't settled, since one of its two states isn't counted as stable. At a charge of +2 the defect can capture an electron from the conduction-band bottom, which frees 4.11 eV. The atoms then move, by 1.6 amu^½ Å in mass-weighted distance, and give 1.64 eV to phonons, so the emission peaks at 2.46 eV. Of that relaxation, 0.41 eV is the correction for the cell's size, mostly for the ions' polarisation beyond it. The motion and its forces are only those within the cell. By the forces that set off that motion, the phonons' mean energy is 90 meV, and so the Huang–Rhys factor is 18. That makes the band 0.90 eV wide at half its height in the cold, and 0.93 eV at 300 K. The two states' parabolas cross 0.92 eV up, which is the classical barrier to capture without light. Any error in DD-RSH-CAM's gap passes into these energies. This capture is at the level (+2/+1), 3.97 eV above the valence-band top and 4.11 eV below the conduction-band bottom. That isn't among the levels above, since the state at a charge of +1 misses being stable by 0.16 eV where it comes nearest. In that state, with one unpaired electron and 92% of the atoms' spin on one Bi and six O, it has 6 O at 2.15 Å, where Al had 6 O at 1.92 Å.", "In our tests on oxides of Zn, Cd or main-group metals, DD-RSH-CAM's gap was usually wider than the measured one, in nine of them by 0.7 eV on average. So this gap may be too wide, and levels may lie nearer one edge or both than is given."]}, "run_times": ["HSE06 single point, with a search for lower states, in our DFT code, 2 runs (80 atoms): 205 to 686 s each on 8 vCPUs (AMD EPYC, Intel Xeon).", "HSE06 relaxation, with a search for lower states, in our DFT code, 4 runs (80 atoms): 130 to 869 s each on 8 vCPUs (AMD EPYC).", "HSE06 band edges of the host in our DFT code (80 atoms): 66 s on 16 vCPUs (AMD EPYC).", "HSE06 relaxation of the host's own cell in our DFT code (80 atoms): 94 s on 8 vCPUs (AMD EPYC).", "HSE06 band edges of the host in our DFT code (80 atoms): 434 s on 8 vCPUs (Intel Xeon).", "DD-RSH-CAM single point, with a search for lower states, in our DFT code, 2 runs (80 atoms): 325 to 1,044 s each on 8 vCPUs (AMD EPYC, Intel Xeon).", "DD-RSH-CAM relaxation, with a search for lower states, in our DFT code, 4 runs (80 atoms): 237 to 4,939 s each on 8 vCPUs (AMD EPYC, Intel Xeon).", "DD-RSH-CAM band edges of the host in our DFT code (80 atoms): 80 s on 16 vCPUs (AMD EPYC).", "DD-RSH-CAM relaxation of the host's own cell in our DFT code (80 atoms): 570 s on 8 vCPUs (Intel Xeon).", "DD-RSH-CAM band edges of the host in our DFT code (80 atoms): 540 s on 8 vCPUs (Intel Xeon).", "HSE06 single point of a reference in our DFT code, 2 runs (1 to 2 atoms): 11 to 30 s each on 8 vCPUs (AMD EPYC).", "r²SCAN single point, with a search for lower states, in our DFT code, 4 runs (80 atoms): 51 to 142 s each on 8 vCPUs (AMD EPYC, Intel Xeon).", "r²SCAN single point of a reference in our DFT code, 2 runs (1 to 2 atoms): 3 to 5 s each on 8 vCPUs (AMD EPYC).", "G₀W₀ of the host in our DFT code (80 atoms): 156 s on 16 vCPUs (Intel Xeon).", "G₀W₀ of a doped supercell in our DFT code, 2 runs (80 atoms): 64 to 278 s each on 16 vCPUs (AMD EPYC, Intel Xeon)."]}